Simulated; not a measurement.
{"formula": "Dy2OS2", "space_group": "Pnma", "property": "point defect", "of": {"defect": "O vacancy"}, "method": {"name": "DD-RSH-CAM supercell at one k-point, with the atoms held where r²SCAN left them after a search in PBEsol, and corrected for its size", "program": "VASP 6.6.1, with our DFT code for the band gap and the permittivities, and pydefect 0.10.1 for the correction", "known_error": "Seven anion vacancies' levels were 0.2 eV from measured ones on average."}, "notes": ["Charges from +2 to 0 were calculated, in a supercell of 80 atoms whose images lie 10.1 Å apart. There, at one mean-value k-point, away from Γ, VASP relaxed six defect structures with PBEsol, and then, with r²SCAN, the best at each charge that the defect held. A relaxation stops, often at its first step in the second functional, once it is predicted to gain under 4 meV more in the first or 8 meV in the second, and that gain is counted. One that runs out of steps may have up to 50 meV left. The size correction (after Kumagai and Oba) uses a static permittivity of 15.3 to 18.1 by axis.", "In our tests on nine oxides of Zn, Cd or main-group metals, DD-RSH-CAM's gap was always wider than the measured one, by 0.7 eV on average. So this gap may be too wide, and levels may lie nearer one edge or both than is given.", "The remaining notes are on the crystal's structure and ground state.", "Dy is calculated as trivalent, with its 4f electrons held in the core, so their moment and levels are left out. Its PAW file is pslibrary's, regenerated with an added f projector that was set by agreement with VASP.", "The gap in r²SCAN is usually too narrow, but the 4f levels that are left out, above all Pr's and Tb's, can really lie inside a wide gap, and make the real one narrower still."], "caution": "Some of these results are doubtful; see the notes after them.", "structure": {"cell": {"a": 15.536, "b": 3.796, "c": 6.727}, "sites": [["Dy", "4c", 0.0408, 0.25, 0.2054], ["Dy", "4c", 0.1645, 0.25, 0.7557], ["O", "4c", 0.0307, 0.25, 0.8689], ["S", "4c", 0.3187, 0.25, 0.5454], ["S", "4c", 0.4004, 0.25, 0.0133]], "relaxed_in": "r²SCAN", "starting_structure": "a measured one from the Crystallography Open Database"}, "values": {"host_band_gap_eV": 3.59, "stable_charges": [2, 1, 0], "further_charges_may_be_stable": true, "transition_levels": [{"charges": "+2/+1", "above_valence_band_eV": 2.3, "below_conduction_band_eV": 1.29}, {"charges": "+1/0", "above_valence_band_eV": 2.97, "below_conduction_band_eV": 0.62}]}, "ground_state": {"method": "r²SCAN", "program": "our DFT code", "energy_above_hull_meV_per_atom": 12, "magnetic_order_without_4f_moments": "none"}, "notes_on_the_results": {"notes": ["VASP then ran DD-RSH-CAM on three of the defect's structures and on the perfect cell, with the atoms held. Those are the states that were stable in r²SCAN or might become so, and the hybrid hasn't tested any other charge. The valence-band top is the perfect cell's highest level, moved by r²SCAN's step from its k-point to the true top, and the gap of 3.6 eV is DD-RSH-CAM's by our DFT code. The 4f electrons of Dy are held in the core, so any band edge, level or trapping that they would bring is left out. DD-RSH-CAM's share of exact exchange falls from 100% at short range to 18% at long range, which is the inverse of the crystal's electronic permittivity, and is half way between at 0.4 Å.", "As the Fermi level rises through the gap, the defect's charge goes from +2 to +1, then 0. (+2/+1) lies 2.30 eV above the valence-band top and 1.29 eV below the conduction-band bottom. (+1/0) lies 2.97 eV above the valence-band top and 0.62 eV below the conduction-band bottom. No negative state was found to be stable in the gap.", "Counting from the valence-band top, the study from r²SCAN's energies, in HSE06's gap of 3.1 eV, has (+2/+1) at 2.00 eV; (+1/0) at 2.73 eV. That puts (+2/+1) 1.13 eV and (+1/0) 0.40 eV below HSE06's conduction-band bottom.", "At a charge of +2, its 4 nearest Dy (at first 2.21 to 2.27 Å away) move about 0.3 Å outwards. At a charge of +1, with one unpaired electron and 86% of the atoms' spin on four Dy, its 4 nearest Dy (at first 2.21 to 2.27 Å away) move about 0.15 Å outwards. At a charge of 0, its 4 nearest Dy (at first 2.21 to 2.27 Å away) move about 0.1 Å outwards.", "No run was made at a negative charge, since the search stops where PBEsol shows no level of the defect's own for more electrons, so such a state isn't ruled out.", "Another form of this crystal is 3 meV per atom lower, so this one may be unstable to a distortion that this supercell can't hold."]}, "run_times": {"this_property": ["Our DFT code, r²SCAN DFPT permittivity and Born charges with their ground state (20 atoms, 40 k-points, 384-point k-mesh for the field's response in a reduced basis): 9.8 min on 16 vCPUs (Intel Xeon).", "Our DFT code, RPA@r²SCAN dielectric matrix at one q-point with its ground state (20 atoms, 2 k-points, 1,655 empty bands, 150 eV screening cutoff): 70 s on 16 vCPUs (Intel Xeon).", "Our DFT code, DD-RSH-CAM single point (20 atoms, 24 k-points): 2.7 min on 16 vCPUs (Intel Xeon).", "Our DFT code, r²SCAN single point (20 atoms, 24 k-points): 19 s on 4 vCPUs (Intel Xeon).", "Our DFT code, HSE06 single point (20 atoms, 24 k-points): 2.0 min on 16 vCPUs (AMD EPYC).", "Our DFT code, r²SCAN single point with band energies (20 atoms, 64 k-points, bands at 4 k-points): 28 s on 4 vCPUs (Intel Xeon).", "Our DFT code, r²SCAN DFPT Γ-point phonons, permittivity and Born charges with their ground state (20 atoms, 40 k-points, 384-point k-mesh for the field's response in a reduced basis): 12 min on 16 vCPUs (AMD EPYC).", "pydefect, finite-size charge corrections, 8 runs: 1 to 2 s each on 4 vCPUs (AMD EPYC), summing to 9 s.", "Its runs, timed or not, include those on the perfect crystal, and the semilocal search for the defect's structures."]}}